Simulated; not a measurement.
{"formula": "Li2Rh", "space_group": "P6/mmm", "property": "plasma frequency and Fermi velocity", "method": {"name": "r²SCAN", "program": "The DFT code and BoltzTraP2 26.3.1", "known_error": "In our tests on 28 metals, its plasma frequencies missed the measured ones by 13% in the median and were mostly too high, most of all in the magnets Fe and FeSn, at 1.7 and 2.6 times the measured."}, "notes": ["BoltzTraP2 interpolated the bands from 378 irreducible k-points. The sums over the Fermi surface are at 300 K, without spin–orbit coupling. The plasma frequency is Drude's, unscreened. All electrons are taken to have one mean free path λ, which isn't calculated. Correlations that make electrons heavier are left out."], "caution": "Some of these results are doubtful; see the notes after them.", "structure": {"cell": {"a": 4.335, "c": 2.441}, "sites": [["Li", "2c", "1/3", "2/3", 0], ["Rh", "1b", 0, 0, 0.5]], "relaxed_in": "r²SCAN", "starting_structure": "a calculated one, made by putting other elements into a structure from the Materials Project or the Crystallography Open Database and relaxing it with the learned potential PET-OMat"}, "values": {"plasma_frequency_eV": 6.15, "rms_fermi_velocity_1e5_m_per_s": 8.39, "resistivity_times_mean_free_path_1e-16_ohm_m2": 11.9, "lowest_plasma_frequency_eV": 2.51, "highest_plasma_frequency_eV": 10.05, "resistivity_times_mean_free_path_along_best_axis_1e-16_ohm_m2": 4.52, "resistivity_times_mean_free_path_along_worst_axis_1e-16_ohm_m2": 63.8}, "ground_state": {"method": "r²SCAN", "program": "dft", "energy_above_hull_meV_per_atom": 25, "magnetic_order": "none"}, "notes_on_the_results": {"notes": ["The plasma frequency is 2.51 eV in the ab plane and 10.05 along c, with a root mean square of 6.15. On their own k-mesh, these sums have 0.27 states per eV and atom at the Fermi level.", "The resistivity times λ is 63.8 × 10⁻¹⁶ Ω m² in the ab plane and 4.52 along c, with a harmonic mean of 11.9.", "Its free electrons move almost only along one direction. Such a metal often opens a gap by a Peierls distortion, which needs a larger cell or less symmetry than the relaxation allows.", "The remaining notes are on the crystal's structure and ground state.", "An estimate puts this formula's other structure higher. It rests on a stored DFT result in the DFT code's r²SCAN+rVV10, shifted by a fit to the scale of the DFT code's r²SCAN. Only the shift depends on a structure that a learned potential relaxed."]}, "run_times": {"this_property": ["r²SCAN single point with band energies, 3 runs (3 atoms, 1,296 k-points): from 4 s (bands at 378 k-points) to 10 s (bands at 320 k-points) on 4 vCPUs, summing to 20 s.", "BoltzTraP2, band interpolation and Boltzmann transport, 2 runs (3 atoms, 3 bands): 7 s (160 irreducible k-points) and 8 s (378 irreducible k-points) on 4 vCPUs (AMD EPYC).", "Together these used 2.3 vCPU-minutes."]}}